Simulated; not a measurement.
{"formula": "Ti4PdIn5", "space_group": "P4/mmm", "property": "magnetic moments under pressure", "method": {"name": "r²SCAN, from cells of slightly less and more volume with the shape and atoms relaxed, at 0 K", "program": "dft", "known_error": "In our tests of r²SCAN on three strongly magnetic metals, the net moment's fall with pressure was within 12% of the measured one in two of them, but three times too small in YFe₂, and in 29 crystals whose d ln m/d ln V was 1 or more, another meta-GGA found no magnetic order in half, and typically differed by a factor of two in the rest."}, "notes": ["The remaining notes are on the crystal's structure and ground state.", "r²SCAN can give a metal moments that are too large, or that the real one lacks, and can choose the wrong order."], "structure": {"cell": {"a": 3.024, "c": 20.612}, "sites": [["Ti", "2g", 0, 0, 0.19], ["Ti", "2g", 0, 0, 0.3965], ["Pd", "1a", 0, 0, 0], ["In", "1d", 0.5, 0.5, 0.5], ["In", "2h", 0.5, 0.5, 0.0897], ["In", "2h", 0.5, 0.5, 0.2935]], "relaxed_in": "r²SCAN", "starting_structure": "a calculated one from the Alexandria database"}, "values": {"log_moment_slope_with_log_volume": 6.02, "hydrostatic_bulk_modulus_GPa": 96.4}, "ground_state": {"method": "r²SCAN", "program": "dft", "energy_above_hull_meV_per_atom": 22, "magnetic_order": "antiferromagnetic"}, "notes_on_the_results": {"notes": ["With 2% less and more volume (steps of 0.02 in ln V), and the shape and atoms relaxed, in the same magnetic order, the pressure changes by +2.02 and −1.84 GPa, which is a bulk modulus of 96.4 GPa. Each 1% of volume changes a by 0.32% and c by 0.36%.", "The integral of the spin density's size, which is 0.37 μB per atom, changes by −12.78% when squeezed and by +11.31% when stretched, so d ln m/d ln V is 6.02."]}, "run_times": {"this_property": ["r²SCAN relaxation in a fixed cell, 7 runs (20 atoms, 256 k-points, spin-polarised): from 34 s (1 step) to 91 s (3 steps) on 16 vCPUs (AMD EPYC), summing to 6.6 min."]}}